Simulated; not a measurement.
{"formula": "KSb5S8", "space_group": "Pc", "property": "relaxed structure and ground state", "method": {"name": "r²SCAN", "program": "VASP 6.6.1", "in_general": "The crystal is relaxed with density functional theory in VASP, a plane-wave PAW code, using r²SCAN, a meta-GGA functional, with spin. DFT starts from a learned potential's guess (PET-MAD or PET-OMat) where that lies near the starting structure, and from the starting structure too where the guess goes far. A few collinear magnetic orders are tried wherever a moment survives, and the relaxation keeps the starting symmetry unless such an order lowers it. All this is at 0 K, for perfectly ordered crystals, without zero-point energy, spin–orbit coupling, a Hubbard U or long-range dispersion forces. VASP gives the energies, forces and stresses, and our own optimiser moves the atoms and the cell, with the stress corrected for the finite cutoff."}, "structure": {"cell": {"a": 8.371, "b": 19.679, "c": 12.369, "beta": 131.77}, "sites": [["K", "2a", 0, 0.051, 0], ["K", "2a", 0.0726, 0.4427, 0.271], ["Sb", "2a", 0.0602, 0.1264, 0.7343], ["Sb", "2a", 0.2724, 0.2602, 0.2587], ["Sb", "2a", 0.2937, 0.232, 0.5695], ["Sb", "2a", 0.4412, 0.3721, 0.0602], ["Sb", "2a", 0.4911, 0.0447, 0.4671], ["Sb", "2a", 0.5001, 0.461, 0.7211], ["Sb", "2a", 0.6849, 0.15, 0.3064], ["Sb", "2a", 0.6962, 0.2164, 0.0103], ["Sb", "2a", 0.8777, 0.2884, 0.8205], ["Sb", "2a", 0.9309, 0.3512, 0.5387], ["S", "2a", 0.0471, 0.1613, 0.2155], ["S", "2a", 0.0593, 0.3993, 0.856], ["S", "2a", 0.0765, 0.1106, 0.5454], ["S", "2a", 0.1025, 0.4602, 0.5579], ["S", "2a", 0.2544, 0.2795, 0.7343], ["S", "2a", 0.3085, 0.2278, 0.0884], ["S", "2a", 0.4133, 0.08, 0.9541], ["S", "2a", 0.471, 0.4062, 0.2627], ["S", "2a", 0.5203, 0.3401, 0.6111], ["S", "2a", 0.518, 0.037, 0.2825], ["S", "2a", 0.5412, 0.4935, 0.0548], ["S", "2a", 0.6352, 0.1978, 0.4658], ["S", "2a", 0.6543, 0.1684, 0.8128], ["S", "2a", 0.8652, 0.3232, 0.0101], ["S", "2a", 0.8694, 0.017, 0.6844], ["S", "2a", 0.9283, 0.2956, 0.3602]], "relaxed_in": "r²SCAN", "starting_structure": "a calculated one from the Materials Project", "before_relaxation": {"space_group": "Pc", "cell": {"a": 8.375, "b": 19.658, "c": 12.339, "beta": 131.91}, "sites": [["K", "2a", 0, 0.0506, 0], ["K", "2a", 0.0701, 0.4425, 0.2672], ["Sb", "2a", 0.0694, 0.1277, 0.739], ["Sb", "2a", 0.2727, 0.2591, 0.261], ["Sb", "2a", 0.2852, 0.2284, 0.5671], ["Sb", "2a", 0.4382, 0.3729, 0.059], ["Sb", "2a", 0.4984, 0.0451, 0.4709], ["Sb", "2a", 0.4991, 0.4591, 0.72], ["Sb", "2a", 0.6744, 0.1516, 0.2994], ["Sb", "2a", 0.695, 0.2163, 0.0095], ["Sb", "2a", 0.8708, 0.2893, 0.8156], ["Sb", "2a", 0.9265, 0.3507, 0.5367], ["S", "2a", 0.0456, 0.1606, 0.2173], ["S", "2a", 0.0553, 0.4003, 0.8542], ["S", "2a", 0.0817, 0.1117, 0.5479], ["S", "2a", 0.1004, 0.459, 0.5546], ["S", "2a", 0.2536, 0.2793, 0.734], ["S", "2a", 0.3062, 0.2233, 0.0896], ["S", "2a", 0.4256, 0.0807, 0.9591], ["S", "2a", 0.4696, 0.4059, 0.2628], ["S", "2a", 0.5157, 0.341, 0.6089], ["S", "2a", 0.5184, 0.037, 0.2827], ["S", "2a", 0.5389, 0.4934, 0.0532], ["S", "2a", 0.6364, 0.1969, 0.4676], ["S", "2a", 0.6543, 0.1684, 0.8114], ["S", "2a", 0.8676, 0.3228, 0.0107], ["S", "2a", 0.8795, 0.0176, 0.6876], ["S", "2a", 0.9205, 0.2935, 0.3573]]}}, "values": {"volume_Å3_per_atom": 27.14, "density_g_per_cm3": 3.95, "formation_energy_eV_per_atom": -0.48, "cohesive_energy_eV_per_atom": 3.12, "band_gap_eV": 1.88, "least_direct_gap_eV": 1.9, "magnetic_order": "none"}, "notes_on_the_results": {"notes": ["Relaxed KSb₅S₈: space group Pc, 56 atoms in the primitive cell, 27.14 Å³ per atom, 3.95 g/cm³", "Neighbours: K1 has 8 S (7 at 3.19 to 3.47 and 1 at 3.90 Å) [1 more S at 4.03 Å]. K2 has 9 S at 3.31 to 3.85 Å. Sb1, Sb4 and Sb10 have 4 S (3 at 2.44 to 2.55 and 1 at 3.15 to 3.18 Å) [SbS₃ trigonal pyramid; more S from 3.42 Å]. Sb2 and Sb7 have 5 S (4 at 2.41 to 2.94 and 1 at 3.30 to 3.32 Å) [more S from 3.59 Å]. Sb3 has 5 S at 2.46 to 2.90 Å [SbS₅ square pyramid]. Sb5 has 4 S (3 at 2.44 to 2.52 and 1 at 3.25 Å) [SbS₃ trigonal pyramid; 1 more S at 3.65 Å]. Sb6 has 4 S at 2.47 to 2.80 Å [SbS₄, all to one side, with angles of 79 to 163°]. Sb8 has 5 S (3 at 2.42 to 2.53 and 2 at 3.17 to 3.33 Å) [SbS₃ trigonal pyramid; 1 more S at 3.70 Å]. Sb9 has 5 S (3 at 2.51 to 2.52 and 2 at 2.98 to 3.08 Å). S1 and S2 have 2 Sb at 2.48 to 2.52 Å (95 to 102° apart) and 1 K at 3.25 to 3.31 Å. S3 has 3 Sb (1 at 2.45, 1 at 2.68 and 1 at 2.90 Å) and 1 K at 3.22 Å. S4, S10, S11 and S15 have 2 Sb at 2.44 to 2.55 Å (95 to 117° apart) and 2 K at 3.30 to 3.48 Å. S5 has 3 Sb (1 at 2.46, 1 at 2.54 and 1 at 3.17 Å, the nearest two 94° apart). S6 has 4 Sb (1 at 2.41 and 3 at 2.87 to 3.15 Å). S7 and S16 have 4 Sb (2 at 2.45 to 2.66 and 2 at 3.32 to 3.59 Å, the nearest two 91 to 120° apart) and 1 K at 3.58 to 3.90 Å. S8 has 4 Sb (2 at 2.44 to 2.70 and 2 at 3.18 to 3.30 Å, the nearest two 92° apart) and 1 K at 3.48 Å. S9 has 3 Sb (1 at 2.52, 1 at 2.66 and 1 at 2.80 Å) and 1 K at 3.85 Å. S12 has 4 Sb (2 at 2.46 to 2.63 and 2 at 3.15 to 3.25 Å, the nearest two 96° apart). S13 has 3 Sb (1 at 2.42, 1 at 2.76 and 1 at 2.98 Å) and 1 K at 3.19 Å. S14 has 3 Sb (1 at 2.51, 1 at 2.53 and 1 at 2.94 Å, the nearest two 98° apart) and 1 K at 3.39 Å. The shortest Sb–Sb distance is 3.65 Å and K–Sb 3.93 Å.", "DFT ends in this structure both from the starting structure and from a learned potential's guess.", "Formation energy: −0.480 eV per atom, from bcc K (space group Im-3m), rhombohedral Sb (space group R-3m) and orthorhombic S₈ (space group Fddd).", "Magnetism: no moments survive from a start with parallel spins.", "Band gap (r²SCAN): 1.88 eV, indirect, from a point near k = (0.24, 0.07, 0.22) to a point near k = (0.18, 0.01, 0.15). At their nearest, the two edges' k-points lie 0.10 Å⁻¹ apart. The least direct gap is 1.90 eV, at a point near k = (0.24, 0.07, 0.13). Here k is in the reciprocal axes of the conventional cell."]}, "run_times": {"this_calculation": ["The learned potential PET-MAD, first guess at the structure, which DFT may not use (56 atoms): 15 s on 4 vCPUs (Intel Xeon).", "VASP, r²SCAN single point, 3 runs (56 atoms): from 19 min (4 k-points, spin-polarised, light settings) to 66 min (16 k-points) on 16 vCPUs, summing to 1.8 h.", "The learned potential PET-OMat, finite-difference Hessian to precondition DFT's relaxation, 2 runs (56 atoms): 35 to 36 s each on 4 vCPUs (AMD EPYC).", "VASP, r²SCAN relaxation, 2 runs (56 atoms, 4 k-points): 44 min (3 steps) and 1.8 h (9 steps) on 16 vCPUs.", "VASP, r²SCAN single point with band energies, unfinished (56 atoms, 8 k-points): 6.0 h on 16 vCPUs (AMD EPYC).", "VASP, r²SCAN single point with band energies (56 atoms, 16 k-points, bands at 100 k-points): 5.6 h on 32 vCPUs (Intel Xeon).", "Together these used 346 vCPU-hours."]}}